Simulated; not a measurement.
{"formula": "Mg2Zr2Pd3", "space_group": "R3m", "property": "optical response and colour of a metal", "method": {"name": "r²SCAN", "program": "dft", "known_error": "In our tests on 21 metals, its reflectance near 633 nm missed the measured one by 4 percentage points in the median, but by 19 to 28 in copper, TiN and AuAl₂, and in an earlier test by 38 in VN."}, "notes": ["The spectrum is that of independent particles, without local fields or spin–orbit coupling. The free electrons' damping isn't calculated, but taken as 0.1 eV. The transitions between bands are smeared by 0.1 eV, and their lifetimes, which would smooth peaks and dips, are left out.", "A reflectance is a flat surface's at normal incidence, and the colour is that of its mirror reflection in daylight. They and ε are means over polarisations. The film is free-standing and has that mean ε, and the sunlight is AM1.5G. The sphere is far smaller than the wavelength, and a value for a range is a mean over photon energy. The dip is the lowest clear local minimum from 390 to 750 nm, and its place is only rough.", "The lowest plasmon is taken as the first energy at which ε₁ rises through zero with an ε₂ under 2, or under 5 if that zero is sharp. The strongest peak of energy loss can lie far higher. Over 8 eV ε₁ often grazes zero, so the plasmon can be many eV wide, and another zero could have counted. Its energy hasn't been tested against measurement."], "values": {"unscreened_plasma_energy_of_free_electrons_eV": 2.21, "least_unscreened_plasma_energy_over_polarisations_eV": 2.14, "polarisation_of_plasmon_and_onset": "none, as they are those of the mean ε", "lowest_plasmon_eV": 12.9, "interband_onset_eV": null, "reflectance_percent": {"450 nm": 42, "550 nm": 51, "633 nm": 50, "650 nm": 50}, "permittivity_at_633_nm": {"ε1": 0.0, "ε2": 16}, "dip_in_reflectance": {"wavelength_nm": 420, "reflectance_percent": 39}, "interband_ε2": {"0.5 eV": 81, "0.75 eV": 82, "1 eV": 44, "1.25 eV": 24, "1.5 eV": 16, "2 eV": 16, "3 eV": 11, "5 eV": 7.9}, "plasmonic_quality_−ε1/ε2_at_633_nm": 0.0, "colour_CIELAB": {"L*": 76, "a*": -3, "b*": 8, "C*": 9}, "sunlight_absorbed_by_an_opaque_piece_percent": 43, "daylight_through_a_10_nm_film_percent": 30, "width_of_hyperbolic_range_eV": 0.0, "absorption_of_a_small_sphere_in_water_um2_per_um3": {"400 to 700 nm": 20, "700 to 1350 nm": 6.6}, "mean_interband_ε2_from_800_to_2500_nm": 49}, "structure": {"cell": {"a": 4.556, "c": 22.16}, "sites": [["Mg", "3a", 0, 0, 0], ["Mg", "3a", 0, 0, 0.4959], ["Zr", "3a", 0, 0, 0.2445], ["Zr", "3a", 0, 0, 0.75], ["Pd", "3a", 0, 0, 0.3706], ["Pd", "3a", 0, 0, 0.6237], ["Pd", "3a", 0, 0, 0.874]], "relaxed_in": "r²SCAN", "starting_structure": "a calculated one from the Open Quantum Materials Database"}, "ground_state": {"method": "r²SCAN", "program": "dft", "energy_above_hull_meV_per_atom": 78, "magnetic_order": "none"}, "notes_on_the_results": {"notes": ["The free electrons' plasma energy is 2.21 eV (2.1 across c and 2.3 along c). The mean ε₁ first rises through zero at 0.17 eV, but with an ε₂ of 126 that is too damped to count as a plasmon. The lowest zero that is sharp, or has little loss, is the plasmon at 12.90 eV.", "Up to 8 eV, the mean ε₂ of the transitions between bands has a local peak of 90 at 0.6 eV. It is already over 1 at 0.3 eV, the lowest energy that is looked at, so no onset is given. A clear window, in which it stays under 1 just above the plasmon, is looked for only where the plasmon lies under 5 eV.", "At 633 nm, by axis, ε is 1.3 + 17i across c and −2.6 + 15i along c. Depending on the polarisation, it reflects 49% across c and 53% along c, a contrast of 3 points by the unrounded values.", "The absorption of a small sphere of it in water has no strong, clear peak between 0.5 and 5 eV, but rises to 62 μm² per μm³ by 5 eV. The sphere's plasmon needs ε₁ near −3.5 and a small ε₂.", "From 1.70 eV to 2.10 eV, ε₁ is negative for one polarisation and positive for another, and that is the widest of several such stretches. But to count as hyperbolic it has to be larger in size than ε₂ in both, and no such range is 0.05 eV wide. Within that stretch it comes nearest at 1.92 eV, where ε is 1.4 + 16i across c and −2.7 + 15i along c."]}, "run_times": {"this_property": ["r²SCAN single point with independent-particle optics (7 atoms, 500 k-points, 114 bands, k·p interpolation between the k-points): 91 s on 4 vCPUs (AMD EPYC)."]}}